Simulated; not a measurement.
{"formula": "NaMg3AlMo5O20", "space_group": "P-1", "property": "orbital make-up of the electronic states", "method": {"name": "r²SCAN, with Löwdin's projections of the states", "program": "our DFT code", "known_error": "In our tests on 61 crystals, our DFT code and VASP agreed within 0.05 eV on a centre and 1 point on a share nine times in ten, but another choice of orbitals often changes a share by 10 to 60% of itself, and typically moves a centre by 0.1 eV, or by 0.3 for an early metal's d and 0.7 for a metal's p."}, "notes": ["Our DFT code projects the states on free atoms' orbitals, made orthogonal by Löwdin's method, and our own script averages over energy, so counts and shares are approximate.", "A shell's centre is the mean energy of the middle 80% of its filled states, over all its element's atoms, and its marks are the means around their 10% and 90% points. Its count includes its share of the bonds, so a formally empty shell has one too.", "What a shell has below the lowest energy that is counted, as in the 2s bands of N, O and F, is left out, so its count can be short.", "Energies are from the valence-band top, and states are counted down to −12 eV. A shell may have gaps between its marks, so its centre is a mean and needn't be a level. Weight in a distant band can pull a mark far out, and the centre too.", "The shares of the highest filled and the lowest empty state are means over any states that are degenerate with them. Those within 0.3 eV can differ, since a flatter band nearby can outweigh that state.", "The rest of the states lies in shells that aren't named, such as most elements' outer s, or in no orbital, as between the atoms. Most metals' empty p shells aren't projected on, so their neighbours' counts and shares take in part of that weight.", "The remaining notes are on the crystal's structure and ground state.", "In a wide-gap oxide of Ti, V, Nb, Ta, Mo or W, the gap in r²SCAN is typically 0 to 15% below the measured edge of absorption, by our tests."], "structure": {"cell": {"a": 6.846, "b": 6.929, "c": 17.607, "alpha": 87.94, "beta": 87.7, "gamma": 78.66}, "sites": [["Na", "2i", 0.1086, 0.3363, 0.3107], ["Mg", "2i", 0.168, 0.0853, 0.1138], ["Mg", "2i", 0.1837, 0.8277, 0.4932], ["Mg", "2i", 0.2231, 0.5722, 0.8746], ["Al", "2i", 0.2523, 0.3008, 0.7358], ["Mo", "2i", 0.2139, 0.8257, 0.2824], ["Mo", "2i", 0.2484, 0.5466, 0.0876], ["Mo", "2i", 0.2722, 0.3063, 0.5308], ["Mo", "2i", 0.2714, 0.0611, 0.9032], ["Mo", "2i", 0.3179, 0.7799, 0.6928], ["O", "2i", 0.037, 0.6682, 0.2675], ["O", "2i", 0.085, 0.388, 0.1229], ["O", "2i", 0.1251, 0.1334, 0.5049], ["O", "2i", 0.1462, 0.8712, 0.879], ["O", "2i", 0.1559, 0.0562, 0.2338], ["O", "2i", 0.1616, 0.7941, 0.1134], ["O", "2i", 0.1764, 0.7998, 0.6117], ["O", "2i", 0.1949, 0.8767, 0.3781], ["O", "2i", 0.1996, 0.5311, 0.4814], ["O", "2i", 0.1969, 0.1215, 0.9959], ["O", "2i", 0.2266, 0.589, 0.7517], ["O", "2i", 0.2346, 0.2853, 0.8428], ["O", "2i", 0.2525, 0.3432, 0.6309], ["O", "2i", 0.26, 0.5354, 0.9887], ["O", "2i", 0.2859, 0.0197, 0.7324], ["O", "2i", 0.4355, 0.2969, 0.333], ["O", "2i", 0.4666, 0.7184, 0.2619], ["O", "2i", 0.4752, 0.0355, 0.1028], ["O", "2i", 0.4777, 0.457, 0.1284], ["O", "2i", 0.4819, 0.7905, 0.494]], "relaxed_in": "r²SCAN", "starting_structure": "a calculated one from the Materials Project"}, "values": {"filled_shells": {"Al 3p": {"electrons_per_atom": 0.6, "centre_eV": -4.3, "lower_mark_eV": -5.0, "upper_mark_eV": -1.9}, "Mo 4d": {"electrons_per_atom": 3.4, "centre_eV": -3.76, "lower_mark_eV": -4.8, "upper_mark_eV": -2.6}, "O 2p": {"electrons_per_atom": 4.9, "centre_eV": -2.11, "lower_mark_eV": -4.4, "upper_mark_eV": -0.5}}, "shares_within_0.3_eV_of_the_valence_band_top_percent": {"O 2p": 98, "the rest": 1}, "shares_within_0.3_eV_of_the_conduction_band_bottom_percent": {"Mo 4d": 57, "O 2p": 35, "Al 3p": 1, "the rest": 7}, "shares_of_the_highest_filled_state_percent": {"O 2p": 98, "the rest": 1}, "shares_of_the_lowest_empty_state_percent": {"Mo 4d": 58, "O 2p": 35, "the rest": 8}}, "ground_state": {"method": "r²SCAN", "program": "our DFT code", "energy_above_hull_meV_per_atom": 0, "magnetic_order": "none"}, "run_times": {"this_property": ["Our DFT code, r²SCAN single point with density of states (60 atoms, 48 k-points, 288-point k-mesh for the density of states): 18 min on 16 vCPUs (AMD EPYC)."]}}